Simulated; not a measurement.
{"formula": "Ba2In3Ga", "space_group": "Cm", "property": "optical response and colour of a metal", "method": {"name": "r²SCAN", "program": "dft", "known_error": "In our tests on 21 metals, its reflectance near 633 nm missed the measured one by 4 percentage points in the median, but by 19 to 28 in copper, TiN and AuAl₂, and in an earlier test by 38 in VN."}, "notes": ["The spectrum is that of independent particles, without local fields or spin–orbit coupling. The free electrons' damping isn't calculated, but taken as 0.1 eV. The transitions between bands are smeared by 0.1 eV, and their lifetimes, which would smooth peaks and dips, are left out.", "A reflectance is a flat surface's at normal incidence, and the colour is that of its mirror reflection in daylight. They and ε are means over polarisations. The film is free-standing and has that mean ε, and the sunlight is AM1.5G. The sphere is far smaller than the wavelength, and a value for a range is a mean over photon energy.", "The lowest plasmon is taken as the first energy at which ε₁ rises through zero with an ε₂ under 2, or under 5 if that zero is sharp. The strongest peak of energy loss can lie far higher. Over 8 eV ε₁ often grazes zero, so the plasmon can be many eV wide, and another zero could have counted. Its energy hasn't been tested against measurement."], "values": {"unscreened_plasma_energy_of_free_electrons_eV": 2.2, "least_unscreened_plasma_energy_over_polarisations_eV": 1.77, "polarisation_of_plasmon_and_onset": "in the direction in which the crystal conducts best", "lowest_plasmon_eV": 10.55, "interband_onset_eV": null, "reflectance_percent": {"450 nm": 63, "550 nm": 60, "633 nm": 59, "650 nm": 58}, "permittivity_at_633_nm": {"ε1": 3.5, "ε2": 31}, "interband_ε2": {"0.5 eV": 29, "0.75 eV": 22, "1 eV": 21, "1.25 eV": 30, "1.5 eV": 28, "2 eV": 31, "3 eV": 15, "5 eV": 3.9}, "colour_CIELAB": {"L*": 82, "a*": 1, "b*": -2, "C*": 2}, "sunlight_absorbed_by_an_opaque_piece_percent": 42, "daylight_through_a_10_nm_film_percent": 16, "width_of_hyperbolic_range_eV": 0.0, "absorption_of_a_small_sphere_in_water_um2_per_um3": {"400 to 700 nm": 12, "700 to 1350 nm": 3.4}, "mean_interband_ε2_from_800_to_2500_nm": 26}, "structure": {"cell": {"a": 11.943, "b": 5.184, "c": 8.413, "beta": 134.51}, "sites": [["Ba", "2a", 0, 0, 0], ["Ba", "2a", 0.4983, 0, 0.3987], ["In", "2a", 0.1876, 0, 0.7876], ["In", "2a", 0.6755, 0, 0.964], ["In", "2a", 0.8205, 0, 0.4374], ["Ga", "2a", 0.3249, 0, 0.6135]], "relaxed_in": "r²SCAN", "starting_structure": "a calculated one from the Alexandria database"}, "ground_state": {"method": "r²SCAN", "program": "dft", "energy_above_hull_meV_per_atom": 22, "magnetic_order": "none"}, "notes_on_the_results": {"notes": ["The free electrons' plasma energy is 2.20 eV (2.7 along b, 2.1 at 21° from c and 1.8 at 23° from a). The plasmon is given for light polarised in the direction in which the crystal conducts best. That polarisation's ε₁ first rises through zero at 0.35 eV, but with an ε₂ of 61 that is too damped to count as a plasmon. The lowest zero that is sharp, or has little loss, is the plasmon at 10.55 eV.", "Up to 8 eV, the mean ε₂ of the transitions between bands has a local peak of 32 at 1.8 eV. For light polarised in the direction in which the crystal conducts best, the ε₂ of the transitions between bands is already over 1 at 0.3 eV, the lowest energy that is looked at, so no onset is given. A clear window, in which it stays under 1 just above the plasmon, is looked for only where the plasmon lies under 5 eV.", "At 633 nm, depending on the polarisation, the reflectance runs from 58 to 61%, a contrast of 3 points.", "The absorption of a small sphere of it in water has no strong, clear peak between 0.5 and 5 eV, but rises to 143 μm² per μm³ by 5 eV. The sphere's plasmon needs ε₁ near −3.5 and a small ε₂.", "From 2.01 eV to 2.25 eV, ε₁ is negative for one polarisation and positive for another, and that is the widest of several such stretches. But to count as hyperbolic it has to be larger in size than ε₂ in both, and no such range is 0.05 eV wide. Within that stretch it comes nearest at 2.09 eV, where ε is −2.7 + 31i at 31° from a and 2.4 + 30i at 14° from c."]}, "run_times": {"this_property": ["r²SCAN single point with independent-particle optics (6 atoms, 320 k-points, 80-point k-mesh for the optics, 98 bands, k·p interpolation between the k-points): 74 s on 4 vCPUs (AMD EPYC)."]}}